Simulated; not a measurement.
{"formula": "BaSnF6", "space_group": "Cmme", "property": "spin–orbit splittings at the band edges", "method": {"name": "r²SCAN with spin–orbit coupling", "program": "dft", "known_error": "In our tests on 11 semiconductors with no atom heavier than tellurium, r²SCAN's split-off energies were typically 5% under the measured ones (in Carrier and Wei, arXiv:cond-mat/0403409), while its gaps are usually too narrow, and its spin splittings have had only one test against measurement (Sakano et al., arXiv:1205.3005)."}, "notes": ["The bands, and so the gap, were made self-consistent with spin–orbit coupling, with no atom moved.", "The crystal has an inversion, which with time reversal keeps every level twofold, so no band's spins are split.", "Coordinates of k are in the reciprocal axes of the conventional cell.", "The remaining notes are on the crystal's structure and ground state.", "The gap of a halide in r²SCAN is typically 25 to 35% too narrow, by our tests."], "caution": "The crystal's structure or ground state is in some doubt; see the notes after the results.", "structure": {"cell": {"a": 7.617, "b": 11.361, "c": 5.436}, "sites": [["Ba", "4g", 0, 0.25, 0.4387], ["Sn", "4a", 0.25, 0, 0], ["F", "8m", 0, 0.0663, 0.1589], ["F", "16o", 0.195, 0.1252, 0.7551]], "relaxed_in": "r²SCAN", "starting_structure": "a calculated one from the Open Quantum Materials Database"}, "values": {"r²SCAN_gap_without_the_coupling_eV": 5.54, "r²SCAN_gap_with_the_coupling_eV": 5.53, "valence_top_at": "zone-boundary point k = (0, 1, 0.5)", "conduction_bottom_at": "Γ", "valence_spin_splitting_meV": 0, "valence_spin_splitting_coefficient_α_eV_Å": 0, "conduction_spin_splitting_meV": 0, "conduction_spin_splitting_coefficient_α_eV_Å": 0}, "ground_state": {"method": "r²SCAN", "program": "dft", "energy_above_hull_meV_per_atom": 75, "magnetic_order": "none"}, "notes_on_the_results": {"notes": ["Without the coupling, neither edge is a threefold level that lies clear of the other bands, so no split-off energy is given.", "The remaining notes are on the crystal's structure and ground state.", "The crystal lies 75 meV per atom above another structure of this formula, one from the Materials Project in space group R-3."]}, "run_times": {"this_property": ["r²SCAN+SOC single point with band energies (16 atoms, 48 k-points, with a search for the band edges over many further k-points): 7 s on 16 vCPUs (AMD EPYC)."]}}